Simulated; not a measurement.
{"formula": "MgPdAg2", "space_group": "P4/mmm", "property": "electric field gradients and quadrupole couplings", "method": {"name": "r²SCAN", "program": "our DFT code", "known_error": "In our tests on 74 crystals, 83 quadrupole couplings of various elements lay typically 10% from the measured ones, and within 25% four times in five, though small ones can be far off."}, "notes": ["The gradients are for atoms at rest. Vzz is the tensor's principal value of largest size. A coupling is the size of eQVzz/h, for the isotope's tabulated quadrupole moment Q (Stone, IAEA, INDC(NDS)-0833, 2021).", "The gradient at Pd is what is left of large parts that cancel. In our repeats of gradients over 0.3 × 10²¹ V/m² that passed our other checks, our DFT code's and VASP's sizes differed by over a quarter at 3 of 36 sites of Pd and 12 of 55 of Pt."], "caution": "Some of these results are doubtful; see the notes after them.", "structure": {"cell": {"a": 3.976, "c": 4.158}, "sites": [["Mg", "1a", 0, 0, 0], ["Pd", "1c", 0.5, 0.5, 0], ["Ag", "2e", 0, 0.5, 0.5]], "relaxed_in": "r²SCAN", "starting_structure": "a calculated one from the Alexandria database"}, "values": {"sites": {"Mg": {"Vzz_1e21_V_per_m2": 0.69, "asymmetry": 0.0, "Vzz_axis": "along c", "isotope": "25Mg", "quadrupole_coupling_size_MHz": 3.3, "highest_NQR_line_MHz": 0.989}, "Pd": {"Vzz_1e21_V_per_m2": -4.87, "asymmetry": 0.0, "isotope": "105Pd", "quadrupole_coupling_size_MHz": 77.7, "highest_NQR_line_MHz": 23.3}, "Ag": {"Vzz_1e21_V_per_m2": 5.86, "asymmetry": 0.97}}}, "ground_state": {"method": "r²SCAN", "program": "our DFT code", "energy_above_hull_meV_per_atom": 41, "magnetic_order": "none"}, "notes_on_the_results": {"notes": ["At Pd and Ag, a coarser mesh of k-points may change the gradient by up to a quarter, or by 0.04 × 10²¹ V/m² where it is small.", "Where the asymmetry is near 1, Vzz's sign and axis say little."]}, "run_times": {"this_property": ["Our DFT code, r²SCAN single point with electric field gradients (4 atoms, 14,896 k-points): 15 s on 16 vCPUs (AMD EPYC).", "Our DFT code, r²SCAN single point with electric field gradients (4 atoms, 5,850 k-points): 27 s on 4 vCPUs (AMD EPYC).", "Together these used 5.8 vCPU-minutes."]}}